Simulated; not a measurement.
{"formula": "RbNiRhS3", "space_group": "P2_1/m", "property": "band gap", "method": {"name": "HSE06, without phonons or spin–orbit coupling", "program": "dft", "known_error": "In our tests on 44 magnetic insulators of 3d metals, HSE06 missed the measured gap, mostly an edge of absorption, by 0.7 eV on average, and was usually too wide."}, "notes": ["HSE06 can open a false gap in a magnetic chalcogenide, pnictide or intermetallic compound of V, Cr, Fe, Co or Ni that is really a metal, or make a real gap far too wide: in one of our tests three times the measured one.", "Coordinates of k are in the reciprocal axes of the conventional cell.", "The remaining notes are on the crystal's structure and ground state.", "r²SCAN's large moments can open a gap in a chalcogenide or pnictide of Fe, Co or Ni that is really a metal, as FeSe is, though a real gap may also be over twice as wide.", "r²SCAN can choose the wrong magnetic order, or give one to a crystal that really has none."], "structure": {"cell": {"a": 8.309, "b": 3.646, "c": 9.308, "beta": 115.91}, "sites": [["Rb", "2e", 0.2395, 0.25, 0.2602], ["Ni", "2e", 0.09, 0.25, 0.6158], ["Rh", "2e", 0.6777, 0.25, 0.1525], ["S", "2e", 0.1325, 0.25, 0.8642], ["S", "2e", 0.5184, 0.25, 0.8698], ["S", "2e", 0.7922, 0.25, 0.4461]], "relaxed_in": "r²SCAN", "starting_structure": "a calculated one from the Alexandria database"}, "values": {"band_gap_eV": 1.74, "gap_type": "indirect", "valence_top_at": "zone-boundary point k = (0.5, 0, −0.5)", "conduction_bottom_at": "zone-boundary point k = (0, 0.5, 0)", "least_direct_gap_eV": 2.07, "least_direct_gap_at": "zone-boundary point k = (0, 0.5, 0)"}, "ground_state": {"method": "r²SCAN", "program": "dft", "energy_above_hull_meV_per_atom": 50, "band_gap_eV": 0.25, "magnetic_order": "antiferromagnetic"}, "run_times": {"this_property": ["HSE06 single point with band energies (12 atoms, 36 k-points, bands at 6 k-points, spin-polarised): 1.7 min on 16 vCPUs (Intel Xeon)."]}}